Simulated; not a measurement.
{"formula": "LaMgGa2Al2", "space_group": "P-3m1", "property": "Bader charges", "method": {"name": "r²SCAN, with Bader's analysis of the density", "program": "our DFT code", "known_error": "In our tests on over 100 crystals, our DFT code's and VASP's mean charges of an element differed by 0.01 e in the median, and by about 0.3 e at most, in perchlorates, where our DFT code's match a calculation with all the electrons."}, "notes": ["A Bader charge is not an oxidation state: in a salt it's usually smaller, and in an alloy it also counts how the atoms share the space.", "Our own script averages the atoms' charges, and gives any maximum of the density on a bond between two like atoms of a non-metal or metalloid to those atoms.", "Electrons between the atoms, as in an electride, count as an atom's unless the density has a maximum there."], "structure": {"cell": {"a": 4.529, "c": 6.978}, "sites": [["La", "1a", 0, 0, 0], ["Mg", "1b", 0, 0, 0.5], ["Ga", "2d", "1/3", "2/3", 0.2856], ["Al", "2d", "1/3", "2/3", 0.6905]], "relaxed_in": "r²SCAN", "starting_structure": "a calculated one from the Alexandria database"}, "values": {"mean_charges_e": {"La": 1.33, "Mg": 1.52, "Ga": -1.78, "Al": 0.36}, "mean_basin_volumes_Å3": {"La": 24.2, "Mg": 6.5, "Ga": 28.9, "Al": 17.7}}, "ground_state": {"method": "r²SCAN", "program": "our DFT code", "energy_above_hull_meV_per_atom": 30, "magnetic_order": "none"}, "run_times": {"this_property": ["Our DFT code, r²SCAN single point with Bader charges (6 atoms, 847 k-points): 15 s on 4 vCPUs (AMD EPYC)."]}}